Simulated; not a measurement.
{"formula": "La4InSb2", "space_group": "I-42d", "property": "Mössbauer parameters", "of": {"nucleus": "121Sb"}, "method": {"name": "r²SCAN+rVV10", "program": "dft", "known_error": "In our tests its isomer shifts missed 16 measured ones by 0.5 mm/s on average, and its quadrupole couplings missed 83 measured ones of various elements, three of them Sb's, by 10% in the median."}, "notes": ["The parameters are for atoms at rest. Velocities are for the γ ray of 37.13 keV. The coupling is eQVzz, for the ground level's tabulated quadrupole moment Q of −543 mb (Stone, IAEA, INDC(NDS)-0833, 2021).", "The hyperfine field rests on the calculated magnetic order, leaves out its orbital and dipolar parts, and isn't given as a value. At Sb in Pd₂MnSb it was 15% too large (Phys. Rev. C 13, OSTI 7362589).", "The isomer shift is against InSb, from the density at the nucleus by a straight line that is fitted to the measured shifts of 16 sites. In our tests that line put InSb itself at +0.47 mm/s, and not at zero. How well it ranks similar crystals hasn't been tested.", "Spin–orbit coupling is left out, which can move the gradients at and beside In and Sb. In our tests it moved some heavy elements' by next to nothing, and Bi's in Bi₂Se₃ by over half.", "The gradients are those of the magnetic state, whose order, uneven filling of the orbitals or slight distortion can give a site a gradient or an asymmetry that the structure's symmetry forbids."], "caution": "The crystal's structure or ground state is in some doubt; see the notes after the results.", "values": {"sites": {"Sb": {"isomer_shift_mm_per_s": 1.19, "quadrupole_coupling_mm_per_s": -3.12, "Vzz_1e21_V_per_m2": 7.12, "asymmetry": 0.37, "Vzz_axis": "at right angles to c", "contact_hyperfine_field_T": null}}}, "structure": {"cell": {"a": 9.695, "c": 9.803}, "sites": [["La", "16e", 0.0702, 0.1792, 0.304], ["In", "4a", 0, 0, 0], ["Sb", "8d", 0.3761, 0.25, 0.125]], "relaxed_in": "r²SCAN+rVV10", "starting_structure": "a calculated one, made by putting other elements into a structure from the Materials Project or the Crystallography Open Database and relaxing it with the learned potential PET-OMat"}, "ground_state": {"method": "r²SCAN+rVV10", "program": "dft", "energy_above_hull_meV_per_atom": 21, "magnetic_order": "ferromagnetic", "kind_of_order_is_decided_in_this_method": false}, "notes_on_the_results": {"notes": ["At Sb the calculation gives a contact hyperfine field of −2.5 T, counted as positive along the crystal's net spin moment.", "By Löwdin's projections, Sb's valence shell holds 1.52 s and 3.78 p electrons, of which the p orbital along the axis of Vzz holds 1.25 electrons, and the two across it 1.27 each on average. These counts move charge from anions to cations, so they compare only between sites with like neighbours, and to about 0.03 electron. In our tests an imbalance of under 0.2 electron followed the gradient poorly. In a few test crystals an s electron was worth about −19 mm/s of shift, and a p electron +1.", "The remaining notes are on the crystal's structure and ground state.", "The magnetic order is undecided, since the lowest states are too close to rank with confidence. DFT often gives a metal weak moments that the real one lacks, so this one's may not be real."]}, "run_times": {"this_property": ["r²SCAN+rVV10 single point with electric field gradients, 2 runs (14 atoms, spin-polarised): 72 s (192 k-points) and 2.2 min (8×8×8 k-mesh) on 16 vCPUs (AMD EPYC).", "r²SCAN+rVV10 single point (14 atoms, 192 k-points, spin-polarised): 88 s on 16 vCPUs (AMD EPYC).", "Together these used 77 vCPU-minutes."]}}